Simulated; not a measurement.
{"formula": "MnNi4Ir", "space_group": "Cmmm", "property": "Bader charges", "method": {"name": "r²SCAN, with Bader's analysis of the density", "program": "our DFT code", "known_error": "In our tests on over 100 crystals, our DFT code's and VASP's mean charges of an element differed by 0.01 e in the median, and by about 0.3 e at most, in perchlorates, where our DFT code's match a calculation with all the electrons."}, "notes": ["A Bader charge is not an oxidation state: in a salt it's usually smaller, and in an alloy it also counts how the atoms share the space.", "Our own script averages the atoms' charges, and gives any maximum of the density on a bond between two like atoms of a non-metal or metalloid to those atoms.", "Electrons between the atoms, as in an electride, count as an atom's unless the density has a maximum there.", "The values leave out spin–orbit coupling.", "The remaining notes are on the crystal's structure and ground state.", "r²SCAN can give a metal moments that are too large, or that the real one lacks, and can choose the wrong order."], "structure": {"cell": {"a": 3.604, "b": 10.715, "c": 3.623}, "sites": [["Mn", "2a", 0, 0, 0], ["Ni", "4i", 0, 0.3282, 0], ["Ni", "4j", 0, 0.1727, 0.5], ["Ir", "2c", 0.5, 0, 0.5]], "relaxed_in": "r²SCAN", "starting_structure": "a calculated one from the Alexandria database"}, "values": {"mean_charges_e": {"Mn": 0.84, "Ni": -0.01, "Ir": -0.82}, "mean_basin_volumes_Å3": {"Mn": 9.4, "Ni": 10.8, "Ir": 17.1}}, "ground_state": {"method": "r²SCAN", "program": "our DFT code", "energy_above_hull_meV_per_atom": 50, "magnetic_order": "ferromagnetic"}, "run_times": {"this_property": ["Our DFT code, r²SCAN single point with Bader charges (6 atoms, 1,344 k-points, spin-polarised): 2.5 min on 4 vCPUs (Intel Xeon)."]}}